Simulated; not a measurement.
{"formula": "Ca3AlP3", "space_group": "Pnma", "property": "point defect", "of": {"defect": "Al vacancy"}, "method": {"name": "r²SCAN supercell at one k-point, searched from several starting structures in PBEsol, corrected for its size, and set against HSE06's band edges", "program": "VASP 6.6.1, with our DFT code for the band edges and the permittivity, and pydefect 0.10.1 for the correction", "known_error": "This sort of defect wasn't checked systematically, but donors' levels deeper than 0.1 eV were 0.4 eV from measured ones on average, and anion vacancies' 0.6 eV, and localised holes were up to 0.8 eV too deep; formation energies were 0.5 eV off for Schottky and Frenkel pairs, nearly all in halides, and a like calculation of neutral oxygen vacancies was 0.8 eV off."}, "notes": ["Charges from +3 to −3 were calculated, in a supercell of 84 atoms whose images lie 12.0 Å apart. There, at one mean-value k-point, away from Γ, VASP relaxed 50 defect structures with PBEsol, and then, with r²SCAN, the best at each charge that the defect held. A relaxation stops, often at its first step in the second functional, once it is predicted to gain under 4 meV more in the first or 8 meV in the second, and that gain is counted. One that runs out of steps may have up to 50 meV left. The size correction (after Kumagai and Oba) uses a static permittivity of 15.0 to 16.9 by axis.", "At a charge of −1 or above, the vacancy's holes can bond the anions around it in many ways. So further starting structures brought those anions together, or moved one towards the empty site. The most promising new structures, if any, were also relaxed in r²SCAN, and count where it finds them clearly lower. A still lower one isn't ruled out.", "The remaining notes are on the crystal's structure and ground state.", "The gap in r²SCAN is typically 20 to 30% too narrow, by our tests."], "caution": "Some of these results are doubtful; see the notes after them.", "structure": {"cell": {"a": 11.985, "b": 4.072, "c": 13.081}, "sites": [["Ca", "4c", 0.0716, 0.25, 0.1043], ["Ca", "4c", 0.2732, 0.25, 0.2902], ["Ca", "4c", 0.3548, 0.25, 0.001], ["Al", "4c", 0.0568, 0.25, 0.7027], ["P", "4c", 0.0414, 0.25, 0.3506], ["P", "4c", 0.0976, 0.25, 0.8822], ["P", "4c", 0.24, 0.25, 0.6271]], "relaxed_in": "r²SCAN", "starting_structure": "a calculated one from the Alexandria database"}, "values": {"host_band_gap_eV": 1.56, "stable_charges": [3, 2, -2, -3], "further_charges_may_be_stable": true, "transition_levels": [{"charges": "+3/+2", "above_valence_band_eV": 0.4, "below_conduction_band_eV": 1.16}, {"charges": "+2/-2", "above_valence_band_eV": 0.58, "below_conduction_band_eV": 0.98}, {"charges": "-2/-3", "above_valence_band_eV": 0.87, "below_conduction_band_eV": 0.69, "kind": "hole localised at the defect"}], "formation_energy_with_fermi_level_at_valence_band_top_eV": {"+3": 1.1, "+2": 1.5, "+1": 2.09, "0": 2.94, "-1": 3.25, "-2": 3.83, "-3": 4.7}, "formation_energy_with_fermi_level_in_mid_gap_eV": 2.27, "growth_for_these_energies": {"favours_the_defect": "most", "chemical_potentials_from_elements_at_0_K_eV": {"Al": -1.24}, "in_equilibrium_with": ["solid CaP from the Materials Project"]}, "opposite_growth": {"chemical_potentials_from_elements_at_0_K_eV": {"Al": 0.0}, "in_equilibrium_with": ["elemental Al"], "adds_to_formation_energy_eV": 1.24}, "unpaired_electrons": {"+3": 0, "+2": 1, "-2": 1, "-3": 0}}, "ground_state": {"method": "r²SCAN", "program": "our DFT code", "energy_above_hull_meV_per_atom": 0, "magnetic_order": "none"}, "notes_on_the_results": {"notes": ["Aligned by the mean electrostatic potential, HSE06's valence-band top lies 0.27 eV below r²SCAN's, and its conduction-band bottom 0.09 eV above r²SCAN's, whose gap is 1.20 eV with the supercell's settings. Unless it is said below, a deep level stays put while those edges move, so its depth changes by that edge's shift.", "The level (+2/−2) takes more than one electron at once (negative U), and there the charge +1 lies 0.01 eV higher, 0 lies 0.28 eV higher and −1 lies 0.01 eV higher. At the level (−2/−3) the hole is localised on a single P (one with 6 Ca neighbours). Its energy is taken from the orbital that it empties, in the distorted cell with that orbital filled, since r²SCAN would spread it out, and moves with the valence-band top from r²SCAN to HSE06. In our tests holes that spread this far over their neighbours came out 0.2 to 0.3 eV too deep in a cell of the usual size.", "At a charge of −3, its 4 nearest P (at first 2.40 to 2.45 Å away) move by 0.1 to 0.4 Å outwards. At a charge of +2, with one unpaired electron and 66% of the atoms' spin on three P, one P atom nearby moves 2.4 Å, into the empty site, and then has 3 P at 2.25 to 2.41 Å. At a charge of +3, one P atom nearby moves 2.4 Å, into the empty site, and then has 3 P at 2.22 to 2.31 Å. At a charge of −2 the defect has the localised hole. 52% of its orbital is on one P, with 6% on another P nearby. The first P's 6 bonds to Ca, of 2.80 to 2.87 Å, lengthen by between 0.06 and 0.09 Å.", "The following capture's numbers are only for information, and aren't settled, since the carrier is loosely trapped, and in GaN such a one's emission came out 0.8 eV too low. At a charge of −2 the defect can capture an electron from the conduction-band bottom, which frees 0.69 eV. The atoms then move, by 1.8 amu^½ Å in mass-weighted distance, and give 0.30 eV to phonons, so the emission peaks at 0.38 eV. Of that relaxation, 0.12 eV is the correction for the cell's size, mostly for the ions' polarisation beyond it. The motion and its forces are only those within the cell. By the forces that set off that motion, the phonons' mean energy is 30 meV, and so the Huang–Rhys factor is 10. That makes the band 0.23 eV wide at half its height in the cold, and 0.31 eV at 300 K. The two states' parabolas cross 0.12 eV up, which is the classical barrier to capture without light. Any error in HSE06's gap passes into these energies.", "At a charge of +2 and +3 it has in effect become P on Al's site beside a vacancy of P. No barrier to that change was calculated, so a plain vacancy may persist, with other levels. Only the nearest neighbours are listed, so longer bonds may be left out.", "The remaining notes are on the crystal's structure and ground state.", "Learned potentials relaxed some other structures of this formula and put them higher, and DFT didn't calculate them, so one may still be lower."]}, "run_times": {"this_property": ["Our DFT code, r²SCAN single point (28 atoms, 20 k-points): 18 s on 4 vCPUs (AMD EPYC).", "Our DFT code, HSE06 single point (28 atoms, 24 k-points): 2.5 min on 32 vCPUs (AMD EPYC).", "Our DFT code, r²SCAN single point with band energies (28 atoms, 32 k-points, bands at 4 k-points): 25 s on 4 vCPUs (AMD EPYC).", "Our DFT code, r²SCAN DFPT Γ-point phonons, permittivity and Born charges with their ground state (28 atoms, 40 k-points, further k-points of its own for the field's response): 2.8 min on 16 vCPUs (AMD EPYC).", "pydefect, finite-size charge corrections, 63 runs: 2 to 8 s each on 4 vCPUs, summing to 3.2 min.", "Its runs, timed or not, include those on the perfect crystal, and any on an element, but not those behind its hull of competing phases."]}}